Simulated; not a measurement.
{"formula": "LaCe2O4I", "space_group": "P4/mmm", "property": "band gap", "method": {"name": "HSE06, without phonons or spin–orbit coupling", "program": "dft", "known_error": "We have no test on such magnets, and in our tests on 44 magnetic insulators of 3d metals HSE06 missed the measured gap by 0.7 eV on average."}, "notes": ["Spin–orbit coupling, which is left out, may narrow this gap.", "In our tests on 207 iodides, it took 0.2 eV off the gap in the median, and up to 0.5.", "The remaining notes are on the crystal's structure and ground state.", "r²SCAN+U can choose the wrong magnetic order, or give one to a crystal that really has none."], "caution": "The crystal's structure or ground state is in some doubt; see the notes after the results.", "values": {"band_gap_eV": 1.9, "gap_type": "direct", "valence_top_at": "M", "conduction_bottom_at": "M", "least_direct_gap_eV": 1.9, "band_gap_with_spin_orbit_eV": null, "sizes_of_the_largest_moments_within_atomic_spheres_μB": {"Ce": 0.92}}, "structure": {"cell": {"a": 4.121, "c": 9.766}, "sites": [["La", "1a", 0, 0, 0], ["Ce", "2h", 0.5, 0.5, 0.2526], ["O", "4i", 0, 0.5, 0.1516], ["I", "1b", 0, 0, 0.5]], "relaxed_in": "r²SCAN+U (U = 1 eV on Ce)", "starting_structure": "a calculated one from the Alexandria database"}, "ground_state": {"method": "r²SCAN+U", "program": "dft", "energy_above_hull_meV_per_atom": 27, "band_gap_eV": 0.58, "band_gap_with_spin_orbit_eV": 0.53, "magnetic_order": "ferromagnetic", "kind_of_order_is_decided_in_this_method": false}, "notes_on_the_results": {"notes": ["Both edges belong to the majority spin.", "HSE06 was started in more than one way, since it can stay in whichever state of an open shell it begins with.", "The run that is given began from a filling of the orbitals that a search in PBEsol+U had found, with a U on the d or f orbitals in its semilocal first stage alone.", "It ends 14 meV per atom below the state that HSE06 reaches from r²SCAN+U's moments alone, on the same structure.", "HSE06 with spin–orbit coupling isn't set up here for magnets. The change that the coupling makes in r²SCAN+U would leave a gap of 1.85 eV, but what it does to this partly filled shell there needn't hold in HSE06.", "The remaining notes are on the crystal's structure and ground state.", "The magnetic order is undecided, since the lowest states are too close to rank with confidence."]}, "run_times": {"this_property": ["HSE06 single point with band energies, 2 runs (8 atoms, 75 k-points, bands at 5 k-points, spin-polarised): 2.5 to 3.8 min each on 16 vCPUs (Intel Xeon).", "PBEsol+U single point (8 atoms, 16 k-points, spin-polarised): 11 s on 4 vCPUs (Intel Xeon).", "PBEsol+U single point (8 atoms, 16 k-points, spin-polarised): 5 s on 16 vCPUs (Intel Xeon).", "PBEsol+U search for the lowest filling of the orbitals (8 atoms, 16 k-points, spin-polarised, light settings): 25 s on 4 vCPUs (Intel Xeon).", "Together these used 1.7 vCPU-hours."]}}